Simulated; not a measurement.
{"formula": "Na3MnNp2N6", "space_group": "C2/m", "property": "Bader charges", "method": {"name": "r²SCAN, with Bader's analysis of the density", "program": "our DFT code", "known_error": "In our tests on over 100 crystals, our DFT code's and VASP's mean charges of an element differed by 0.01 e in the median, and by about 0.3 e at most, in perchlorates, where our DFT code's match a calculation with all the electrons."}, "notes": ["Sites are numbered by element in the order of the structure's list, and are given only where an element's atoms differ by 0.05 e or more.", "A Bader charge is not an oxidation state: in a salt it's usually smaller, and in an alloy it also counts how the atoms share the space.", "Our own script averages the atoms' charges, and gives any maximum of the density on a bond between two like atoms of a non-metal or metalloid to those atoms.", "The values leave out spin–orbit coupling.", "The remaining notes are on the crystal's structure and ground state.", "One of its competing phases is an azide, and r²SCAN makes azides too stable beside N₂. So an azide can seem stable though the real one would release energy by giving off N₂.", "A partly filled 5f shell has several states in r²SCAN, and a calculation can end in one that is up to 0.1 eV per atom above the lowest, with another gap and another ranking of the magnetic orders.", "The ground state's moments on neptunium are the spins alone, without the orbital moments that spin–orbit coupling brings. The real moments on neptunium, and their order, may be quite different, or they may vanish.", "r²SCAN puts the filled 5f levels of neptunium too high and the empty ones too low, so the real gap may be much wider than r²SCAN's.", "r²SCAN can choose the wrong magnetic order, or give one to a crystal that really has none."], "structure": {"cell": {"a": 5.514, "b": 10.4, "c": 5.786, "beta": 105.08}, "sites": [["Na", "2a", 0, 0, 0], ["Na", "4g", 0, 0.3434, 0], ["Mn", "2d", 0, 0.5, 0.5], ["Np", "4h", 0, 0.1636, 0.5], ["N", "4i", 0.239, 0, 0.6832], ["N", "8j", 0.2453, 0.1683, 0.3052]], "relaxed_in": "r²SCAN", "starting_structure": "a calculated one from the Alexandria database"}, "values": {"mean_charges_e": {"Na": 0.85, "Mn": 1.5, "Np": 2.3, "N": -1.44}, "charges_of_unlike_sites_e": {"N1": -1.49, "N2": -1.42}, "mean_basin_volumes_Å3": {"Na": 8.5, "Mn": 9.9, "Np": 15.2, "N": 15.7}}, "ground_state": {"method": "r²SCAN", "program": "our DFT code", "energy_above_hull_meV_per_atom": 27, "magnetic_order": "antiferromagnetic"}, "run_times": {"this_property": ["Our DFT code, r²SCAN single point with Bader charges (24 atoms, 144 k-points, spin-polarised): 67 s on 16 vCPUs (Intel Xeon)."]}}